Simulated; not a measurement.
{"series": "The ions of WSFₙ, in the gas", "what_changes": "the number of F ligands, n", "about": "These values are gathered from the members' own records, and the series may have further members that aren't given here. A pair of members is compared in the methods that have both. The methods disagree on it if two put it in opposite orders, each by more than any stated margin, and it's otherwise too close to tell if one is within that margin. Signs are counted likewise. A percentage is null where the mean size is within the margin. Agreement between methods doesn't show that they're right.", "quantities": [{"quantity": "the vertical ionisation energy, in eV", "methods_and_checks": ["Single points in PySCF, in a triple-zeta basis with diffuse functions (quadruple zeta for CCSD(T)), on ωB97X-D3(BJ) structures, with a shared spin–orbit shift and, unless the value is vertical, zero-point energy. A member may never have been made. The check that follows covers only the members that are marked as within it. On 24 measured vertical ionisation energies of transition metals' compounds (d⁰ and d¹⁰ halides and oxides, metallocenes and two carbonyls), ωB97M-V is off by a mean of 0.22 eV (2.3%), which passes the limit of 5% that was set beforehand, as do its trends."], "members": [{"member": "WS", "note": "The methods disagree on the spin of WS: the quintet is lower in PBE0-D3(BJ) and r²SCAN-D4, by up to 0.31 eV. The relaxed WS is taken as the triplet in every method. The methods disagree on the spin of WS: the singlet is lower in r²SCAN-D4, by up to 0.03 eV. The relaxed WS is taken as the triplet in every method. Its own record has more doubts.", "ωB97M-V": 7.65, "PBE0-D3(BJ)": 7.3, "r²SCAN-D4": 7.15, "B2GP-PLYP-D3(BJ)": 7.54, "CCSD(T)": 7.54}, {"member": "WSF", "note": "In the reference determinant of CCSD(T), WSF⁺ at the neutral's structure is a mixture of spins (⟨S²⟩ is 2.19, against 2.00 for a pure triplet), which makes CCSD(T) and B2GP-PLYP-D3(BJ) less sure.", "ωB97M-V": 9.2, "PBE0-D3(BJ)": 9.26, "r²SCAN-D4": 9.18, "B2GP-PLYP-D3(BJ)": 9.28, "CCSD(T)": 9.18}, {"member": "WSF2", "note": "In the reference determinant of B2GP-PLYP-D3(BJ), WSF2⁺ at the neutral's structure is a mixture of spins (⟨S²⟩ is 0.96, against 0.75 for a pure doublet), which makes B2GP-PLYP-D3(BJ) less sure.", "ωB97M-V": 8.92, "PBE0-D3(BJ)": 8.77, "r²SCAN-D4": 8.69, "B2GP-PLYP-D3(BJ)": 8.94, "CCSD(T)": 8.84}, {"member": "WSF3", "ωB97M-V": 9.01, "PBE0-D3(BJ)": 8.94, "r²SCAN-D4": 8.77, "B2GP-PLYP-D3(BJ)": 8.65, "CCSD(T)": 8.77}, {"member": "WSF4", "ωB97M-V": 11.67, "PBE0-D3(BJ)": 11.63, "r²SCAN-D4": 11.49, "B2GP-PLYP-D3(BJ)": 11.85, "CCSD(T)": 11.9}], "agreement": {"margin": 0.05, "all methods": {"on_each_member's_sign": {"agree": 5, "disagree": 0}, "on_each_pair's_order": {"agree": 9, "disagree": 1}}, "PBE0-D3(BJ) against ωB97M-V": {"on_each_member's_sign": {"agree": 5, "disagree": 0}, "on_each_pair's_order": {"agree": 10, "disagree": 0}, "mean_difference": -0.11, "mean_absolute_difference_as_percent_of_the_mean_size": 1.4, "mean_absolute_difference_in_changes_between_members_as_percent_of_their_mean_size": 11.2}, "r²SCAN-D4 against ωB97M-V": {"on_each_member's_sign": {"agree": 5, "disagree": 0}, "on_each_pair's_order": {"agree": 10, "disagree": 0}, "mean_difference": -0.234, "mean_absolute_difference_as_percent_of_the_mean_size": 2.5, "mean_absolute_difference_in_changes_between_members_as_percent_of_their_mean_size": 12.3}, "B2GP-PLYP-D3(BJ) against ωB97M-V": {"on_each_member's_sign": {"agree": 5, "disagree": 0}, "on_each_pair's_order": {"agree": 9, "disagree": 1}, "mean_difference": -0.038, "mean_absolute_difference_as_percent_of_the_mean_size": 1.6, "mean_absolute_difference_in_changes_between_members_as_percent_of_their_mean_size": 15.3}, "CCSD(T) against ωB97M-V": {"on_each_member's_sign": {"agree": 5, "disagree": 0}, "on_each_pair's_order": {"agree": 9, "disagree": 1}, "mean_difference": -0.044, "mean_absolute_difference_as_percent_of_the_mean_size": 1.5, "mean_absolute_difference_in_changes_between_members_as_percent_of_their_mean_size": 12.4}}}, {"quantity": "the adiabatic ionisation energy, in eV", "methods_and_checks": ["Single points in PySCF, in a triple-zeta basis with diffuse functions (quadruple zeta for CCSD(T)), on ωB97X-D3(BJ) structures, with a shared spin–orbit shift and, unless the value is vertical, zero-point energy. A member may never have been made. Each ion has the lowest form that any start reached. Other isomers weren't searched for, and may lie lower. The check that follows covers only the members that are marked as within it. On 23 measured adiabatic ionisation energies of transition metals' compounds (small oxides, carbonyls, Cp compounds and three monofluorides), ωB97M-V is off by a mean of 0.22 eV (2.9%), which passes the limit of 5% that was set beforehand, as do its trends."], "members": [{"member": "WS", "note": "The methods disagree on the spin of WS: the quintet is lower in PBE0-D3(BJ) and r²SCAN-D4, by up to 0.31 eV. The relaxed WS is taken as the triplet in every method. The methods disagree on the spin of WS: the singlet is lower in r²SCAN-D4, by up to 0.03 eV. The relaxed WS is taken as the triplet in every method. Its own record has more doubts.", "ωB97M-V": 7.64, "PBE0-D3(BJ)": 7.3, "r²SCAN-D4": 7.15, "B2GP-PLYP-D3(BJ)": 7.52, "CCSD(T)": 7.55}, {"member": "WSF", "note": "In the reference determinant of B2GP-PLYP-D3(BJ), WSF⁺ is a mixture of spins (⟨S²⟩ is 2.20, against 2.00 for a pure triplet), which makes B2GP-PLYP-D3(BJ) less sure.", "ωB97M-V": 8.48, "PBE0-D3(BJ)": 8.5, "r²SCAN-D4": 8.4, "B2GP-PLYP-D3(BJ)": 8.39, "CCSD(T)": 8.47}, {"member": "WSF2", "note": "In the reference determinant of B2GP-PLYP-D3(BJ), WSF2⁺ is a mixture of spins (⟨S²⟩ is 0.90, against 0.75 for a pure doublet), which makes B2GP-PLYP-D3(BJ) less sure.", "ωB97M-V": 8.84, "PBE0-D3(BJ)": 8.67, "r²SCAN-D4": 8.6, "B2GP-PLYP-D3(BJ)": 8.81, "CCSD(T)": 8.79}, {"member": "WSF3", "ωB97M-V": 8.1, "PBE0-D3(BJ)": 8.02, "r²SCAN-D4": 7.91, "B2GP-PLYP-D3(BJ)": 7.83, "CCSD(T)": 7.96}, {"member": "WSF4", "ωB97M-V": 11.03, "PBE0-D3(BJ)": 10.96, "r²SCAN-D4": 10.9, "B2GP-PLYP-D3(BJ)": 11.19, "CCSD(T)": 11.22}], "agreement": {"margin": 0.05, "all methods": {"on_each_member's_sign": {"agree": 5, "disagree": 0}, "on_each_pair's_order": {"agree": 10, "disagree": 0}}, "PBE0-D3(BJ) against ωB97M-V": {"on_each_member's_sign": {"agree": 5, "disagree": 0}, "on_each_pair's_order": {"agree": 10, "disagree": 0}, "mean_difference": -0.128, "mean_absolute_difference_as_percent_of_the_mean_size": 1.5, "mean_absolute_difference_in_changes_between_members_as_percent_of_their_mean_size": 10.9}, "r²SCAN-D4 against ωB97M-V": {"on_each_member's_sign": {"agree": 5, "disagree": 0}, "on_each_pair's_order": {"agree": 10, "disagree": 0}, "mean_difference": -0.226, "mean_absolute_difference_as_percent_of_the_mean_size": 2.6, "mean_absolute_difference_in_changes_between_members_as_percent_of_their_mean_size": 12.4}, "B2GP-PLYP-D3(BJ) against ωB97M-V": {"on_each_member's_sign": {"agree": 5, "disagree": 0}, "on_each_pair's_order": {"agree": 10, "disagree": 0}, "mean_difference": -0.07, "mean_absolute_difference_as_percent_of_the_mean_size": 1.5, "mean_absolute_difference_in_changes_between_members_as_percent_of_their_mean_size": 12.6}, "CCSD(T) against ωB97M-V": {"on_each_member's_sign": {"agree": 5, "disagree": 0}, "on_each_pair's_order": {"agree": 10, "disagree": 0}, "mean_difference": -0.02, "mean_absolute_difference_as_percent_of_the_mean_size": 1.1, "mean_absolute_difference_in_changes_between_members_as_percent_of_their_mean_size": 9.8}}}, {"quantity": "the adiabatic electron affinity, in eV", "methods_and_checks": ["Single points in PySCF, in a triple-zeta basis with diffuse functions (quadruple zeta for CCSD(T)), on ωB97X-D3(BJ) structures, with a shared spin–orbit shift and, unless the value is vertical, zero-point energy. A member may never have been made. Each ion has the lowest form that any start reached. Other isomers weren't searched for, and may lie lower. The check that follows covers only the members that are marked as within it. On 36 measured adiabatic electron affinities of transition metals' compounds (mostly oxides and carbonyls, with only two halides), ωB97M-V is off by a mean of 0.20 eV (9.8%), which passes the limit of 12% that was set beforehand, as do its trends."], "members": [{"member": "WS", "note": "The methods disagree on the spin of WS: the quintet is lower in PBE0-D3(BJ) and r²SCAN-D4, by up to 0.31 eV. The relaxed WS is taken as the triplet in every method. The methods disagree on the spin of WS: the singlet is lower in r²SCAN-D4, by up to 0.03 eV. The relaxed WS is taken as the triplet in every method. Its own record has more doubts.", "ωB97M-V": 1.6, "PBE0-D3(BJ)": 1.63, "r²SCAN-D4": 1.72, "B2GP-PLYP-D3(BJ)": 1.39, "CCSD(T)": 1.52}, {"member": "WSF", "note": "The methods disagree on the spin of WSF⁻: the singlet is lower in r²SCAN-D4, by up to 0.08 eV. The relaxed WSF⁻ is taken as the triplet in every method.", "ωB97M-V": 2.15, "PBE0-D3(BJ)": 1.78, "r²SCAN-D4": 1.59, "B2GP-PLYP-D3(BJ)": 2.01, "CCSD(T)": 2.02}, {"member": "WSF2", "ωB97M-V": 1.72, "PBE0-D3(BJ)": 1.66, "r²SCAN-D4": 1.58, "B2GP-PLYP-D3(BJ)": 1.57, "CCSD(T)": 1.66}, {"member": "WSF3", "ωB97M-V": 2.38, "PBE0-D3(BJ)": 2.15, "r²SCAN-D4": 2.06, "B2GP-PLYP-D3(BJ)": 2.25, "CCSD(T)": 2.41}, {"member": "WSF4", "ωB97M-V": 2.46, "PBE0-D3(BJ)": 2.28, "r²SCAN-D4": 2.05, "B2GP-PLYP-D3(BJ)": 2.19, "CCSD(T)": 2.35}], "agreement": {"margin": 0.05, "all methods": {"on_each_member's_sign": {"agree": 5, "disagree": 0}, "on_each_pair's_order": {"agree": 6, "disagree": 3, "too_close_to_tell": 1}}, "PBE0-D3(BJ) against ωB97M-V": {"on_each_member's_sign": {"agree": 5, "disagree": 0}, "on_each_pair's_order": {"agree": 9, "disagree": 0, "too_close_to_tell": 1}, "mean_difference": -0.162, "mean_absolute_difference_as_percent_of_the_mean_size": 8.4, "mean_absolute_difference_in_changes_between_members_as_percent_of_their_mean_size": 40.8}, "r²SCAN-D4 against ωB97M-V": {"on_each_member's_sign": {"agree": 5, "disagree": 0}, "on_each_pair's_order": {"agree": 6, "disagree": 2, "too_close_to_tell": 2}, "mean_difference": -0.262, "mean_absolute_difference_as_percent_of_the_mean_size": 15.0, "mean_absolute_difference_in_changes_between_members_as_percent_of_their_mean_size": 68.5}, "B2GP-PLYP-D3(BJ) against ωB97M-V": {"on_each_member's_sign": {"agree": 5, "disagree": 0}, "on_each_pair's_order": {"agree": 9, "disagree": 1}, "mean_difference": -0.18, "mean_absolute_difference_as_percent_of_the_mean_size": 8.7, "mean_absolute_difference_in_changes_between_members_as_percent_of_their_mean_size": 14.7}, "CCSD(T) against ωB97M-V": {"on_each_member's_sign": {"agree": 5, "disagree": 0}, "on_each_pair's_order": {"agree": 9, "disagree": 1}, "mean_difference": -0.07, "mean_absolute_difference_as_percent_of_the_mean_size": 4.0, "mean_absolute_difference_in_changes_between_members_as_percent_of_their_mean_size": 15.5}}}, {"quantity": "the peak of the total cross section for ionisation by electrons, in Å²", "methods_and_checks": ["The binary-encounter-Bethe (BEB) model, on PySCF's Hartree–Fock orbitals with its threshold moved to DFT's ionisation energy, or on G₀W₀'s levels from ωB97X-D3(BJ). Both have core potentials beyond Ne. On 1 measured peak cross section of a transition metal's compound, BEB on Hartree–Fock's levels is off by 0.30 Å² (2.0%), but that is too few to judge."], "members": [{"member": "WS", "note": "The methods disagree on the spin of WS: the quintet is lower in PBE0-D3(BJ) and r²SCAN-D4, by up to 0.31 eV. The relaxed WS is taken as the triplet in every method. The methods disagree on the spin of WS: the singlet is lower in r²SCAN-D4, by up to 0.03 eV. The relaxed WS is taken as the triplet in every method. Its own record has more doubts.", "BEB on Hartree–Fock's levels": 9.01, "BEB on G₀W₀'s levels": 11.1}, {"member": "WSF", "BEB on Hartree–Fock's levels": 9.1, "BEB on G₀W₀'s levels": 10.5}, {"member": "WSF2", "BEB on Hartree–Fock's levels": 9.65, "BEB on G₀W₀'s levels": 10.9}, {"member": "WSF3", "BEB on Hartree–Fock's levels": 9.55, "BEB on G₀W₀'s levels": 11.4}, {"member": "WSF4", "BEB on Hartree–Fock's levels": 9.95, "BEB on G₀W₀'s levels": 11.9}], "agreement": {"BEB on G₀W₀'s levels against BEB on Hartree–Fock's levels": {"on_each_member's_sign": {"agree": 5, "disagree": 0}, "on_each_pair's_order": {"agree": 7, "disagree": 3}, "mean_difference": 1.71, "mean_absolute_difference_as_percent_of_the_mean_size": 18.1, "mean_absolute_difference_in_changes_between_members_as_percent_of_their_mean_size": 91.8}}}, {"quantity": "the mean static electronic polarisability, in Å³", "methods_and_checks": ["ωB97M-V without its VV10 term, in PySCF, with all electrons in x2c-TZVPPall and diffuse functions. The polarisability is the electronic part alone, from the dipole in small static fields. The check that follows covers only the members that are marked as within it. On 16 measured polarisabilities (of hydrides, halides, three metallocenes and OsO4), ωB97M-V is off by a mean of 0.31 Å³ (3.6%), which passes the limit of 6% that was set beforehand, as do its trends."], "members": [{"member": "WS", "note": "The methods disagree on the spin of WS: the quintet is lower in PBE0-D3(BJ) and r²SCAN-D4, by up to 0.31 eV. The relaxed WS is taken as the triplet in every method. The methods disagree on the spin of WS: the singlet is lower in r²SCAN-D4, by up to 0.03 eV. The relaxed WS is taken as the triplet in every method. Its own record has more doubts.", "ωB97M-V": 13.8}, {"member": "WSF", "ωB97M-V": 9.46}, {"member": "WSF2", "ωB97M-V": 9.21}, {"member": "WSF3", "ωB97M-V": 9.04}, {"member": "WSF4", "ωB97M-V": 9.04}]}]}